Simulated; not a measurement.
{"conductor": "Ag (fcc)", "boundary": "Σ13 (320)[001] symmetric tilt boundary", "disorientation_deg": 22.6, "series": ["The resistance of grain boundaries in Ag (fcc): symmetric tilt about [001]", "The resistance of the Σ13 (320)[001] symmetric tilt boundary in cubic conductors"], "method": "Landauer transmission at zero bias between two semi-infinite perfect crystals, from plane-wave PAW DFT in our DFT code, in r²SCAN, PBEsol and LAK (the meta-GGA of Lebeda, Aschebrock and Kümmel), all on one structure. The junction's potential comes from a slab of 96 atoms, with about 15 Å or more of each crystal, k-points that span 38 Å or more, a Gaussian smearing of 0.1 eV and no search for lower electronic states. Each crystal's potential comes from a bulk run of its own. The plane waves fade out smoothly around 420 eV in r²SCAN, 330 eV in PBEsol and 570 eV in LAK. The conductance per area, G, is averaged over the electrons' energies at 300 K, with the atoms at rest, and is summed over 1,318 inequivalent k-points in r²SCAN, which the program refined. With G₁ and G₂ the perfect crystals' ballistic conductances, the specific resistance is 1/G − (1/G₁ + 1/G₂)/2, a formula that takes the arriving electrons' directions to be randomised. 1 fΩ m² is 10⁻¹⁵ Ω m². In r²SCAN, PBEsol and LAK we left out the program's second self-consistent run, at 300 K and on refined k-points.", "structure_found_by": "The clean boundary is flat, ordered and at 0 K. 2,111 trials on interatomic potentials, ranked by the learned potential PET-MAD, proposed its forms. r²SCAN relaxed the best in a periodic bicrystal, whose boundaries are about 13 Å apart, and this is the lowest that ended soundly, or the simplest that ties with it. It was then set between two perfect crystals at r²SCAN's lattice, which were held at the offset of that bicrystal's grains, and r²SCAN relaxed the 25 Å between them again, in a slab with about 7 Å or more of each.", "tests": "On 15 ordered grain boundaries in 11 conductors, 25 Å of each crystal in the slab changed the resistance by at most 0.5%. Relaxing a region about 10 Å thicker around each of those boundaries changed its resistance by at most 2%. As a second code, SIESTA with TBtrans repeated 200 of our smaller ordered boundaries in PBEsol, on the same structures and by the same formula. Of those, 95 had a guest, and 183 were drawn at random. It gave no result on 2 more. Our DFT code's whole resistance differed from SIESTA's by a median 1.3%, and by at most 20%.", "lab_check": "This method missed its lab check. As a share of what measured polycrystals show for each boundary crossed, which is itself uncertain by up to twofold, the median resistance of clean coincidence boundaries was about 90% in Al, 20% in Cu and 20% in Ni. Against less certain measurements it was about 50% in Au and 80% in Mo. Aluminium's coherent twin resisted 9 times as much as in its one measurement, in each of two programs. Earlier studies by this method missed too, as real boundaries in bulk metals resisted more than the calculated ones.", "results": {"r²SCAN": {"specific_resistance_fOhm_m2": 0.117, "conductance_per_fOhm_m2": 0.8138, "perfect_crystal's_ballistic_conductance_per_fOhm_m2": 0.9, "percent_of_channels_reflected": 9.54, "program's_estimate_of_the_k_sum's_error_in_the_conductance_percent": 0.2}, "PBEsol": {"specific_resistance_fOhm_m2": 0.125, "conductance_per_fOhm_m2": 0.8065, "perfect_crystal's_ballistic_conductance_per_fOhm_m2": 0.897, "percent_of_channels_reflected": 10.1, "program's_estimate_of_the_k_sum's_error_in_the_conductance_percent": 0.3}, "LAK": {"specific_resistance_fOhm_m2": 0.113, "conductance_per_fOhm_m2": 0.8167, "perfect_crystal's_ballistic_conductance_per_fOhm_m2": 0.9, "percent_of_channels_reflected": 9.23, "program's_estimate_of_the_k_sum's_error_in_the_conductance_percent": 0.2}}, "range_across_methods_as_percent_of_their_mean": 10.0, "resistivity_that_one_such_boundary_across_a_line_every_10_nm_would_add_uOhm_cm": {"r²SCAN": 1.17, "PBEsol": 1.25, "LAK": 1.13}, "copper_calculated_likewise": {"boundary": "Σ13 (320)[001] symmetric tilt boundary", "specific_resistance_fOhm_m2": {"r²SCAN": 0.118, "PBEsol": 0.116, "LAK": 0.121}, "this_boundary's_over_that": {"r²SCAN": 0.99, "PBEsol": 1.1, "LAK": 0.93}}, "the_boundary": {"about": "In r²SCAN, for the clean boundary in the periodic bicrystal. A bond joins atoms within 3.5 Å. An atom is disturbed if its neighbours lie, as a root mean square, over a tenth of the shortest bond from their places in either grain.", "lattice_constants_A": [4.105, 4.105, 4.105], "energy_J_m2": 0.49, "excess_volume_A3_per_A2": 0.27, "repeat's_area_A2": 30.4, "the_boundary's_plane_is": "a mirror", "disturbed_atoms_per_nm2": 26.3, "net_bonds_missing_per_nm2": 9.9, "shortest_distances_A": {"bicrystal": {"Ag–Ag": 2.62}, "bulk": {"Ag–Ag": 2.9}}}, "its_electrons": {"method": "r²SCAN", "percent_reflected_at_0.15_eV_below_the_Fermi_level_at_it_and_0.15_eV_above": [8.7, 9.5, 11], "least_and_most_Bader_charge_e": {"between_the_crystals": {"Ag": [-0.03, 0.02]}, "in_the_lower_crystal": {"Ag": 0.0}}}, "structure": {"repeat_in_the_plane_A": [[4.105, 0.0, 0.0], [-2.0525, 7.4005, 0.0]], "lower_crystal": {"fills_the_heights_below_A": 0.133, "vectors_A": [[-4.105, 0.0, 0.0], [-2.0525, -7.4005, 0.0], [0.0, 2.8463, 0.5693]], "atoms_A": [["Ag", 3.079, 2.277, 6.11]]}, "atoms_between_A": [["Ag", 3.079, 3.419, 0.411], ["Ag", -1.026, 6.261, 0.989], ["Ag", 1.026, 1.706, 1.542], ["Ag", 1.026, 4.555, 2.126], ["Ag", 3.079, -0.005, 2.693], ["Ag", 3.079, 2.849, 3.243], ["Ag", -1.026, 5.685, 3.846], ["Ag", 1.026, 1.134, 4.373], ["Ag", 1.026, 3.982, 4.978], ["Ag", 1.026, 6.815, 5.546], ["Ag", 3.079, 2.284, 6.066], ["Ag", -1.026, 5.104, 6.722], ["Ag", 1.026, 0.559, 7.19], ["Ag", 1.026, 3.424, 7.848], ["Ag", 1.026, 6.222, 8.407], ["Ag", 3.079, 1.737, 8.829], ["Ag", -1.026, 4.511, 9.658], ["Ag", 1.026, -0.023, 9.973], ["Ag", 1.026, 2.894, 10.807], ["Ag", 1.026, 5.654, 11.335], ["Ag", 3.079, 1.164, 11.48], ["Ag", -1.026, 7.007, 12.789], ["Ag", -1.026, 3.921, 12.789], ["Ag", 3.079, 1.164, 14.099], ["Ag", 1.026, 5.654, 14.244], ["Ag", 1.026, 2.894, 14.772], ["Ag", 1.026, -0.023, 15.605], ["Ag", -1.026, 4.511, 15.921], ["Ag", 3.079, 1.737, 16.75], ["Ag", 1.026, 6.222, 17.172], ["Ag", 1.026, 3.424, 17.731], ["Ag", 1.026, 0.559, 18.389], ["Ag", -1.026, 5.104, 18.857], ["Ag", 3.079, 2.284, 19.513], ["Ag", 1.026, 6.815, 20.032], ["Ag", 1.026, 3.982, 20.601], ["Ag", 1.026, 1.134, 21.205], ["Ag", -1.026, 5.685, 21.733], ["Ag", 3.079, 2.849, 22.336], ["Ag", 3.079, -0.005, 22.886], ["Ag", 1.026, 4.555, 23.453], ["Ag", 1.026, 1.706, 24.037], ["Ag", -1.026, 6.261, 24.589], ["Ag", 3.079, 3.419, 25.168]], "upper_crystal": {"fills_the_heights_above_A": 25.446, "vectors_A": [[4.105, 0.0, 0.0], [2.0525, 7.4005, 0.0], [0.0, -2.8463, 0.5693]], "atoms_A": [["Ag", -1.026, 5.123, 18.899]]}}, "run_times": ["r²SCAN relaxation between two leads, in our DFT code (68 atoms): 73 s on 32 vCPUs (AMD EPYC 9755).", "r²SCAN transmission in our DFT code (96 atoms): 651 s on 32 vCPUs (AMD EPYC).", "PBEsol transmission in our DFT code (96 atoms): 1,027 s on 32 vCPUs (AMD EPYC 9755).", "LAK transmission in our DFT code (96 atoms): 1,762 s on 32 vCPUs (AMD EPYC 9755)."]}